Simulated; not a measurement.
{"formula": "Mg3Ni4Sn2", "space_group": "P-3m1", "property": "Mössbauer parameters", "of": {"nucleus": "119Sn"}, "method": {"name": "r²SCAN", "program": "dft", "known_error": "In our tests its isomer shifts missed 27 measured ones by 0.12 mm/s on average, and its splittings were typically a quarter off, and too large for tin(II)."}, "notes": ["The parameters are for atoms at rest. Velocities are for the γ ray of 23.87 keV. The splitting has the sign of eQVzz, for the excited level's tabulated quadrupole moment Q of −132 mb (Stone, IAEA, INDC(NDS)-0833, 2021).", "The isomer shift is against CaSnO₃ or SnO₂, from the density at the nucleus by a straight line that is fitted to the measured shifts of 27 sites. How well it ranks similar crystals hasn't been tested.", "Spin–orbit coupling is left out, which can move the gradients at and beside Sn. In our tests it moved some heavy elements' by next to nothing, and Bi's in Bi₂Se₃ by over half."], "values": {"sites": {"Sn": {"isomer_shift_mm_per_s": 1.44, "quadrupole_splitting_mm_per_s": -0.34, "Vzz_1e21_V_per_m2": 4.07, "asymmetry": 0, "Vzz_axis": "along c (towards a neighbouring Ni)"}}}, "structure": {"cell": {"a": 4.322, "c": 8.265}, "sites": [["Mg", "1a", 0, 0, 0], ["Mg", "2d", "1/3", "2/3", 0.4247], ["Ni", "2c", 0, 0, 0.3378], ["Ni", "2d", "1/3", "2/3", 0.1108], ["Sn", "2d", "1/3", "2/3", 0.7918]], "relaxed_in": "r²SCAN", "starting_structure": "a calculated one from the Alexandria database"}, "ground_state": {"method": "r²SCAN", "program": "dft", "energy_above_hull_meV_per_atom": 65, "magnetic_order": "none"}, "notes_on_the_results": {"notes": ["By Löwdin's projections, Sn's valence shell holds 1.55 s and 3.65 p electrons, of which the p orbital along the axis of Vzz holds 1.21 electrons, and the two across it 1.22 each on average. These counts move charge from anions to cations, so they compare only between sites with like neighbours, and to about 0.03 electron. In our tests an imbalance of under 0.2 electron followed the gradient poorly. In a few test crystals an s electron was worth about +3.6 mm/s of shift, and a p electron −0.4."]}, "run_times": {"this_property": ["r²SCAN single point with electric field gradients, 2 runs (9 atoms): 11 s (1,800 k-points) and 22 s (3,630 k-points) on 16 vCPUs (AMD EPYC).", "r²SCAN single point (9 atoms, 882 k-points): 27 s on 4 vCPUs (AMD EPYC).", "Together these used 11 vCPU-minutes."]}}